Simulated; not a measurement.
{"formula": "Y2PdGe", "space_group": "Amm2", "property": "plasma frequency and Fermi velocity", "method": {"name": "r²SCAN", "program": "The DFT code and BoltzTraP2 26.3.1", "known_error": "In our tests on 28 metals, its plasma frequencies missed the measured ones by 13% in the median and were mostly too high, most of all in the magnets Fe and FeSn, at 1.7 and 2.6 times the measured."}, "notes": ["BoltzTraP2 interpolated the bands from 342 irreducible k-points. The sums over the Fermi surface are at 300 K, without spin–orbit coupling. The plasma frequency is Drude's, unscreened. All electrons are taken to have one mean free path λ, which isn't calculated. Correlations that make electrons heavier are left out."], "structure": {"cell": {"a": 4.296, "b": 3.916, "c": 10.869}, "sites": [["Y", "2a", 0, 0, 0], ["Y", "2b", 0.5, 0, 0.2764], ["Pd", "2a", 0, 0, 0.7181], ["Ge", "2b", 0.5, 0, 0.556]], "relaxed_in": "r²SCAN", "starting_structure": "a calculated one from the Open Quantum Materials Database"}, "values": {"plasma_frequency_eV": 2.86, "rms_fermi_velocity_1e5_m_per_s": 4.27, "resistivity_times_mean_free_path_1e-16_ohm_m2": 27.2, "lowest_plasma_frequency_eV": 1.49, "highest_plasma_frequency_eV": 3.92, "resistivity_times_mean_free_path_along_best_axis_1e-16_ohm_m2": 15.4, "resistivity_times_mean_free_path_along_worst_axis_1e-16_ohm_m2": 72.3}, "ground_state": {"method": "r²SCAN", "program": "dft", "energy_above_hull_meV_per_atom": 17, "magnetic_order": "none"}, "notes_on_the_results": {"notes": ["The plasma frequency is 3.92 eV along b, 2.64 along a and 1.49 along c, with a root mean square of 2.86. On their own k-mesh, these sums have 0.39 states per eV and atom at the Fermi level.", "The resistivity times λ is 15.4 × 10⁻¹⁶ Ω m² along b, 31.6 along a and 72.3 along c, with a harmonic mean of 27.2.", "The remaining notes are on the crystal's structure and ground state.", "Another structure of this formula, one from Alexandria in space group P2_1/m, lies 9 meV per atom below the crystal."]}, "run_times": {"this_property": ["r²SCAN single point with band energies, 3 runs (4 atoms, 480 k-points): from 16 s (bands at 150 k-points) to 25 s (bands at 320 k-points) on 4 vCPUs (AMD EPYC), summing to 62 s.", "BoltzTraP2, band interpolation and Boltzmann transport, 2 runs (4 atoms, 3 bands): 3 s (150 irreducible k-points) and 3 s (342 irreducible k-points) on 4 vCPUs (AMD EPYC).", "Together these used 4.5 vCPU-minutes."]}}